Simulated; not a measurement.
{"material": "amorphous Si₀.₈Hf₀.₂O₂ on Ge₇Sn", "family": "amorphous insulators on silicon, germanium and other cubic channels", "design": {"channel": "Ge7Sn", "host": "Si", "guest": "Hf", "share": 0.2, "nitrogen": 0}, "what": "one periodic stack of amorphous Si₀.₈Hf₀.₂O₂ and Ge₇Sn(001), with two interfaces", "formula": "Hf10Sn12Ge76O116Si40", "method": "A stack is periodic, with two abrupt interfaces on Ge₇Sn(001), and has no native oxide, interlayer, hydrogen or fixed charge. The insulator has just enough extra anions to take the electrons of the faces' cut bonds. The channel is an unstrained, ordered cell of eight atoms, and not a random alloy. The insulator was melted and quenched between the faces by the learned potential PET-MAD, with every mass set to 25 u, under restraints that keep the channel whole, its back bonds free of anions, the anions apart and the film unpolarised. Then r²SCAN relaxed it for up to about eight steps at one k-point, with the channel's inner planes held, and lined up the two sides by the potentials at their atoms. The insulator's edges are medians over 6 cells of the glass alone, which PET-MAD quenched and r²SCAN relaxed. They are from PBE0 with 1/ε∞ of exact exchange, in one snapshot of PET-MAD's zero-point and 300 K vibrations. The channel's edges are HSE06's at r²SCAN's lattice, with the valence edge raised as spin–orbit coupling raises r²SCAN's. The code is our DFT code, but for the channel's lattice and spin–orbit shift and the glass's ε∞, which are VASP's.", "check_against_measurements": {"summary": "This method failed its check, against internal photoemission from one group on 12 channels and photoemission from seven groups on silicon. Between channels, a change in the insulator's conduction edge over the channel's valence edge was 0.68 eV off (root mean square), where 0.5 was allowed and predicting no change gives 0.70. A change of insulator was 0.69 eV off for electrons, against 0.64, and 0.87 for holes, against 0.92. Without silica, both were about twice as far off as predicting no change. Against internal photoemission, the conduction edges of insulators other than silica lay 0.5 eV too low on silicon, on average, and 0.5 eV too high on germanium. Barriers for holes were 0.7 eV too high on average, and Al₂O₃'s and HfO₂'s on silicon 0.9 to 2.3 eV too high. Nine of the alloy channels weren't compared, SiGe among them. The channel's gap, which the barrier for electrons subtracts, is unchecked, as are the density, the permittivity and the bonds.", "properties": {}}, "caveats": ["The potential feels no long-range field, and it sets where the ions near the interface end up, and so the interface's dipole. Melting eight pairs again in r²SCAN moved their mean barriers by up to 0.7 eV, and the standard errors leave that out.", "A stack has a gap if r²SCAN gives it over 0.3 eV at its one k-point. The others are averaged in, and the mean is unsound if they are the majority.", "By our own rule, a cell is partly crystallised if its cations' strongest Bragg peak is over half a perfect crystal's. Glassy ones have 0.15 to 0.4 of it, and some lie between.", "The hybrid's gaps of these glasses can miss those of real films by about 2 eV either way. Silica's is 9.9 eV against a measured 8.9 (Afanas'ev and Stesmans, 2000)."], "caution": "Some of these results are doubtful; see the notes after them.", "this_stack": {"electron_barrier_ev": 3.718, "hole_barrier_ev": 5.22, "r2scan_gap_at_one_k_point_ev": 0.32}, "mean_of_all_stacks": {"electron_barrier_ev": 4.623, "hole_barrier_ev": 4.314, "percent_with_a_gap": 90.0}, "partly_crystallised": false, "strongest_bragg_peak_of_the_cations": 0.171, "mean_atom_of_the_channel_faces": {"bonds_to_insulator_anions": 1.938, "bonds_to_insulator_cations": 0.0, "bonds_along_the_face": 0.125, "share_with_under_four_bonds": 0.188}, "largest_force_left_ev_angstrom": 0.278, "quench_ps": 13.8, "structure_from_learned_potential": {"lattice_angstrom": [[11.592, 0.0, 0.0], [0.0, 11.592, 0.0], [0.0, 0.0, 34.119]], "sites_fractional": [["Ge", 0.0571, 0.0261, 0.428], ["Ge", 0.236, 0.2574, 0.4132], ["Ge", 0.9929, 0.4724, 0.4213], ["Ge", 0.2916, 0.8084, 0.4247], ["Ge", 0.4579, 0.9545, 0.4308], ["Ge", 0.756, 0.3053, 0.4258], ["Ge", 0.5614, 0.4619, 0.4248], ["Ge", 0.6726, 0.7271, 0.4432], ["Ge", 0.1111, 0.373, 0.3726], ["Sn", 0.4009, 0.1285, 0.3849], ["Ge", 0.1435, 0.8881, 0.3795], ["Sn", 0.3652, 0.6132, 0.3914], ["Ge", 0.655, 0.3841, 0.3683], ["Sn", 0.8639, 0.1169, 0.3961], ["Ge", 0.6161, 0.8672, 0.3866], ["Sn", 0.8713, 0.6514, 0.3939], ["Ge", 0.9858, 0.2362, 0.3401], ["Ge", 0.2601, 0.0115, 0.3379], ["Ge", 0.0082, 0.7572, 0.3425], ["Ge", 0.2441, 0.4988, 0.3388], ["Ge", 0.513, 0.2607, 0.3373], ["Ge", 0.7438, 0.9931, 0.3442], ["Ge", 0.498, 0.7431, 0.3424], ["Ge", 0.7728, 0.5233, 0.3366], ["Ge", 0.125, 0.125, 0.2987], ["Ge", 0.375, 0.375, 0.2987], ["Ge", 0.125, 0.625, 0.2987], ["Ge", 0.375, 0.875, 0.2987], ["Ge", 0.625, 0.125, 0.2987], ["Ge", 0.875, 0.375, 0.2987], ["Ge", 0.625, 0.625, 0.2987], ["Ge", 0.875, 0.875, 0.2987], ["Ge", 0.0041, 0.9959, 0.2576], ["Ge", 0.2459, 0.2541, 0.2576], ["Ge", 0.0041, 0.4959, 0.2576], ["Ge", 0.2459, 0.7541, 0.2576], ["Ge", 0.5041, 0.9959, 0.2576], ["Ge", 0.7459, 0.2541, 0.2576], ["Ge", 0.5041, 0.4959, 0.2576], ["Ge", 0.7459, 0.7541, 0.2576], ["Ge", 0.125, 0.375, 0.2138], ["Sn", 0.375, 0.125, 0.2138], ["Ge", 0.125, 0.875, 0.2138], ["Sn", 0.375, 0.625, 0.2138], ["Ge", 0.625, 0.375, 0.2138], ["Sn", 0.875, 0.125, 0.2138], ["Ge", 0.625, 0.875, 0.2138], ["Sn", 0.875, 0.625, 0.2138], ["Ge", 0.0041, 0.2541, 0.1699], ["Ge", 0.2459, 0.9959, 0.1699], ["Ge", 0.0041, 0.7541, 0.1699], ["Ge", 0.2459, 0.4959, 0.1699], ["Ge", 0.5041, 0.2541, 0.1699], ["Ge", 0.7459, 0.9959, 0.1699], ["Ge", 0.5041, 0.7541, 0.1699], ["Ge", 0.7459, 0.4959, 0.1699], ["Ge", 0.125, 0.125, 0.1288], ["Ge", 0.375, 0.375, 0.1288], ["Ge", 0.125, 0.625, 0.1288], ["Ge", 0.375, 0.875, 0.1288], ["Ge", 0.625, 0.125, 0.1288], ["Ge", 0.875, 0.375, 0.1288], ["Ge", 0.625, 0.625, 0.1288], ["Ge", 0.875, 0.875, 0.1288], ["Ge", 0.0121, 0.9914, 0.0896], ["Ge", 0.2485, 0.2441, 0.088], ["Ge", 0.9982, 0.5028, 0.0856], ["Ge", 0.2504, 0.7539, 0.0847], ["Ge", 0.4979, 0.9995, 0.0864], ["Ge", 0.743, 0.257, 0.0876], ["Ge", 0.5031, 0.4995, 0.0849], ["Ge", 0.7471, 0.7529, 0.0857], ["Ge", 0.1052, 0.3519, 0.0505], ["Sn", 0.3601, 0.1098, 0.0359], ["Ge", 0.1494, 0.9006, 0.0417], ["Sn", 0.3809, 0.6311, 0.0369], ["Ge", 0.5979, 0.3484, 0.0428], ["Sn", 0.9223, 0.1671, 0.0526], ["Ge", 0.6351, 0.8919, 0.0463], ["Sn", 0.8446, 0.6051, 0.0346], ["Ge", 0.996, 0.2716, 0.9813], ["Ge", 0.2693, 0.9936, 0.9669], ["Ge", 0.9987, 0.8124, 0.9849], ["Ge", 0.2441, 0.4598, 0.0099], ["Ge", 0.4617, 0.2659, 0.9832], ["Ge", 0.8025, 0.0087, 0.0184], ["Ge", 0.5363, 0.7665, 0.9964], ["Ge", 0.74, 0.4335, 0.9945], ["O", 0.9321, 0.945, 0.6627], ["O", 0.4413, 0.1483, 0.7048], ["O", 0.6945, 0.3797, 0.5974], ["O", 0.1084, 0.4725, 0.4563], ["Si", 0.9783, 0.7271, 0.8297], ["Si", 0.7676, 0.6786, 0.5282], ["O", 0.4215, 0.4003, 0.5657], ["Si", 0.3863, 0.5276, 0.9066], ["Hf", 0.394, 0.4779, 0.6845], ["O", 0.2305, 0.7972, 0.4724], ["O", 0.663, 0.7627, 0.5425], ["O", 0.0446, 0.0261, 0.8784], ["O", 0.7094, 0.4626, 0.9444], ["O", 0.0376, 0.3985, 0.8345], ["Si", 0.2636, 0.7451, 0.9208], ["Hf", 0.9815, 0.4118, 0.7271], ["Si", 0.8908, 0.8782, 0.7018], ["O", 0.7613, 0.6872, 0.9068], ["O", 0.5136, 0.4172, 0.8111], ["O", 0.9028, 0.9796, 0.565], ["O", 0.9894, 0.8764, 0.9367], ["Si", 0.9819, 0.4429, 0.6328], ["Si", 0.1454, 0.5193, 0.9272], ["Si", 0.09, 0.3044, 0.5632], ["Si", 0.5274, 0.5301, 0.837], ["Si", 0.1174, 0.4925, 0.5031], ["Si", 0.1706, 0.8956, 0.5001], ["Si", 0.7502, 0.5082, 0.5938], ["Si", 0.3293, 0.1971, 0.6801], ["O", 0.2636, 0.4628, 0.9097], ["O", 0.0392, 0.4477, 0.9082], ["Si", 0.1517, 0.1072, 0.8925], ["O", 0.8848, 0.3779, 0.4408], ["O", 0.4924, 0.4486, 0.9224], ["O", 0.1866, 0.8146, 0.714], ["Hf", 0.8579, 0.6643, 0.7556], ["O", 0.7511, 0.5542, 0.5489], ["Hf", 0.3218, 0.9312, 0.841], ["O", 0.8981, 0.889, 0.0152], ["O", 0.5278, 0.2121, 0.7803], ["O", 0.64, 0.0858, 0.8489], ["O", 0.5364, 0.8896, 0.7213], ["O", 0.3349, 0.1562, 0.6342], ["O", 0.4194, 0.1296, 0.5489], ["O", 0.1437, 0.1522, 0.4341], ["O", 0.9016, 0.1412, 0.7024], ["Si", 0.574, 0.6254, 0.6503], ["O", 0.4091, 0.4652, 0.4206], ["Si", 0.8862, 0.0803, 0.6613], ["Si", 0.7514, 0.9904, 0.9361], ["O", 0.3942, 0.0375, 0.9394], ["Hf", 0.7627, 0.2081, 0.8505], ["Si", 0.0778, 0.5099, 0.8104], ["O", 0.4884, 0.9134, 0.5364], ["O", 0.7098, 0.97, 0.5149], ["Si", 0.6276, 0.4227, 0.9084], ["O", 0.8492, 0.6667, 0.8211], ["O", 0.4866, 0.9326, 0.8794], ["O", 0.8787, 0.6886, 0.977], ["Si", 0.2486, 0.4048, 0.7579], ["O", 0.5836, 0.8239, 0.4733], ["O", 0.1008, 0.8293, 0.5338], ["O", 0.677, 0.596, 0.6207], ["Si", 0.959, 0.929, 0.8944], ["Si", 0.5962, 0.3305, 0.7866], ["O", 0.5778, 0.6431, 0.8162], ["O", 0.2825, 0.8124, 0.8802], ["O", 0.9498, 0.9416, 0.7398], ["Si", 0.153, 0.6213, 0.6159], ["O", 0.9962, 0.77, 0.7843], ["O", 0.4947, 0.361, 0.6396], ["O", 0.2096, 0.8643, 0.8049], ["Si", 0.7588, 0.7226, 0.9521], ["O", 0.3067, 0.3351, 0.6751], ["O", 0.5037, 0.8418, 0.952], ["O", 0.2189, 0.1462, 0.7053], ["O", 0.3207, 0.0505, 0.768], ["O", 0.1051, 0.0718, 0.7664], ["O", 0.811, 0.158, 0.5572], ["O", 0.8891, 0.7372, 0.5401], ["O", 0.8653, 0.348, 0.9898], ["Si", 0.2941, 0.4481, 0.561], ["Si", 0.6711, 0.8864, 0.7402], ["O", 0.0823, 0.5348, 0.6443], ["Si", 0.6088, 0.869, 0.518], ["O", 0.0478, 0.1732, 0.5553], ["O", 0.6607, 0.0041, 0.7642], ["O", 0.7641, 0.6689, 0.4804], ["Si", 0.2242, 0.1413, 0.7532], ["O", 0.8042, 0.514, 0.7247], ["Hf", 0.492, 0.0688, 0.7554], ["O", 0.7529, 0.9009, 0.702], ["O", 0.9496, 0.1341, 0.6229], ["O", 0.9866, 0.5363, 0.7728], ["O", 0.5727, 0.6137, 0.4342], ["O", 0.6734, 0.993, 0.5874], ["O", 0.2066, 0.4878, 0.7943], ["O", 0.7452, 0.861, 0.953], ["Si", 0.9371, 0.1146, 0.5764], ["O", 0.0607, 0.6722, 0.5855], ["O", 0.1493, 0.6595, 0.9193], ["O", 0.6703, 0.8569, 0.8443], ["O", 0.1704, 0.0772, 0.9391], ["O", 0.5889, 0.1889, 0.6168], ["O", 0.2416, 0.2683, 0.7715], ["O", 0.1212, 0.2421, 0.8862], ["O", 0.8797, 0.5093, 0.6101], ["Si", 0.6262, 0.3235, 0.6343], ["O", 0.7485, 0.0869, 0.6524], ["O", 0.8313, 0.9914, 0.8968], ["O", 0.3738, 0.4392, 0.7418], ["O", 0.3732, 0.8356, 0.6722], ["O", 0.6553, 0.3002, 0.8907], ["Hf", 0.7049, 0.6958, 0.852], ["O", 0.7165, 0.3153, 0.8089], ["O", 0.6205, 0.031, 0.9286], ["O", 0.6349, 0.5198, 0.8708], ["O", 0.2037, 0.728, 0.6401], ["O", 0.64, 0.3648, 0.4565], ["O", 0.9599, 0.8254, 0.8617], ["Si", 0.6373, 0.0561, 0.6276], ["Si", 0.7695, 0.0216, 0.5542], ["Si", 0.0213, 0.3388, 0.8775], ["O", 0.2579, 0.0702, 0.8643], ["O", 0.3702, 0.652, 0.9289], ["O", 0.3412, 0.3637, 0.9861], ["Si", 0.4055, 0.0182, 0.5205], ["O", 0.7198, 0.7673, 0.7598], ["O", 0.2307, 0.3169, 0.5693], ["Si", 0.268, 0.7457, 0.6822], ["Hf", 0.9322, 0.1193, 0.7609], ["O", 0.8583, 0.116, 0.8111], ["O", 0.7013, 0.3534, 0.6735], ["O", 0.6505, 0.6736, 0.9779], ["O", 0.623, 0.387, 0.744], ["Si", 0.5013, 0.959, 0.9267], ["O", 0.2521, 0.8406, 0.9559], ["O", 0.1396, 0.5032, 0.9742], ["O", 0.8979, 0.2793, 0.8795], ["O", 0.4786, 0.9594, 0.8097], ["O", 0.9155, 0.7416, 0.7081], ["O", 0.4525, 0.0387, 0.4754], ["Si", 0.6859, 0.4489, 0.7087], ["O", 0.0559, 0.6143, 0.5114], ["O", 0.591, 0.5436, 0.6917], ["O", 0.0696, 0.6255, 0.838], ["O", 0.0559, 0.3863, 0.5265], ["O", 0.589, 0.76, 0.6611], ["O", 0.0311, 0.3494, 0.6022], ["O", 0.5413, 0.9787, 0.649], ["O", 0.41, 0.5543, 0.8606], ["O", 0.9416, 0.3818, 0.6721], ["O", 0.2519, 0.4902, 0.5176], ["Si", 0.026, 0.7153, 0.5428], ["Hf", 0.1148, 0.8853, 0.7594], ["Si", 0.5819, 0.9645, 0.8432], ["O", 0.4475, 0.5889, 0.6393], ["O", 0.147, 0.4224, 0.7254], ["Si", 0.5072, 0.8653, 0.6744], ["O", 0.3026, 0.62, 0.6977], ["O", 0.2708, 0.978, 0.5182], ["O", 0.2474, 0.5425, 0.5922], ["Hf", 0.4134, 0.243, 0.593], ["O", 0.9639, 0.2842, 0.7604], ["O", 0.0741, 0.967, 0.4752], ["O", 0.8027, 0.0718, 0.9698]]}, "structure_after_r2scan": {"lattice_angstrom": [[11.592, 0.0, 0.0], [0.0, 11.592, 0.0], [0.0, 0.0, 34.119]], "sites_fractional": [["Ge", 0.0496, 0.0169, 0.4271], ["Ge", 0.2189, 0.2459, 0.4115], ["Ge", 0.9872, 0.4717, 0.4202], ["Ge", 0.2832, 0.8011, 0.4247], ["Ge", 0.4429, 0.9492, 0.4314], ["Ge", 0.7532, 0.3056, 0.4244], ["Ge", 0.5539, 0.455, 0.4244], ["Ge", 0.6591, 0.7227, 0.4421], ["Ge", 0.1055, 0.3735, 0.3718], ["Sn", 0.3947, 0.1297, 0.3869], ["Ge", 0.1407, 0.8837, 0.3784], ["Sn", 0.3645, 0.6089, 0.3932], ["Ge", 0.6506, 0.3838, 0.3677], ["Sn", 0.8608, 0.1148, 0.3956], ["Ge", 0.604, 0.8675, 0.3882], ["Sn", 0.8704, 0.6538, 0.3947], ["Ge", 0.9837, 0.2332, 0.3396], ["Ge", 0.2581, 0.0107, 0.338], ["Ge", 0.0049, 0.7549, 0.3412], ["Ge", 0.2446, 0.4973, 0.3391], ["Ge", 0.5097, 0.2567, 0.3374], ["Ge", 0.7392, 0.9894, 0.3445], ["Ge", 0.4923, 0.7398, 0.3423], ["Ge", 0.7728, 0.5233, 0.337], ["Ge", 0.125, 0.125, 0.2987], ["Ge", 0.375, 0.375, 0.2987], ["Ge", 0.125, 0.625, 0.2987], ["Ge", 0.375, 0.875, 0.2987], ["Ge", 0.625, 0.125, 0.2987], ["Ge", 0.875, 0.375, 0.2987], ["Ge", 0.625, 0.625, 0.2987], ["Ge", 0.875, 0.875, 0.2987], ["Ge", 0.0041, 0.9959, 0.2576], ["Ge", 0.2459, 0.2541, 0.2576], ["Ge", 0.0041, 0.4959, 0.2576], ["Ge", 0.2459, 0.7541, 0.2576], ["Ge", 0.5041, 0.9959, 0.2576], ["Ge", 0.7459, 0.2541, 0.2576], ["Ge", 0.5041, 0.4959, 0.2576], ["Ge", 0.7459, 0.7541, 0.2576], ["Ge", 0.125, 0.375, 0.2138], ["Sn", 0.375, 0.125, 0.2138], ["Ge", 0.125, 0.875, 0.2138], ["Sn", 0.375, 0.625, 0.2138], ["Ge", 0.625, 0.375, 0.2138], ["Sn", 0.875, 0.125, 0.2138], ["Ge", 0.625, 0.875, 0.2138], ["Sn", 0.875, 0.625, 0.2138], ["Ge", 0.0041, 0.2541, 0.1699], ["Ge", 0.2459, 0.9959, 0.1699], ["Ge", 0.0041, 0.7541, 0.1699], ["Ge", 0.2459, 0.4959, 0.1699], ["Ge", 0.5041, 0.2541, 0.1699], ["Ge", 0.7459, 0.9959, 0.1699], ["Ge", 0.5041, 0.7541, 0.1699], ["Ge", 0.7459, 0.4959, 0.1699], ["Ge", 0.125, 0.125, 0.1288], ["Ge", 0.375, 0.375, 0.1288], ["Ge", 0.125, 0.625, 0.1288], ["Ge", 0.375, 0.875, 0.1288], ["Ge", 0.625, 0.125, 0.1288], ["Ge", 0.875, 0.375, 0.1288], ["Ge", 0.625, 0.625, 0.1288], ["Ge", 0.875, 0.875, 0.1288], ["Ge", 0.01, 0.9963, 0.0881], ["Ge", 0.248, 0.2504, 0.0892], ["Ge", 0.9981, 0.4996, 0.086], ["Ge", 0.2546, 0.7489, 0.0836], ["Ge", 0.4982, 0.0011, 0.0886], ["Ge", 0.7452, 0.2543, 0.0903], ["Ge", 0.5002, 0.4976, 0.0861], ["Ge", 0.7418, 0.7529, 0.0861], ["Ge", 0.0975, 0.3469, 0.0504], ["Sn", 0.4079, 0.1596, 0.0432], ["Ge", 0.1356, 0.8822, 0.0388], ["Sn", 0.372, 0.6145, 0.0351], ["Ge", 0.5894, 0.3355, 0.0492], ["Sn", 0.907, 0.1579, 0.0502], ["Ge", 0.6191, 0.8831, 0.0462], ["Sn", 0.8299, 0.5905, 0.0393], ["Ge", 0.9812, 0.2695, 0.9866], ["Ge", 0.229, 0.9544, 0.9707], ["Ge", 0.9771, 0.8038, 0.9878], ["Ge", 0.2247, 0.4552, 0.0087], ["Ge", 0.4195, 0.2571, 0.969], ["Ge", 0.7808, 0.9993, 0.0209], ["Ge", 0.5262, 0.7474, 0.9985], ["Ge", 0.72, 0.4175, 0.997], ["O", 0.9049, 0.9283, 0.6655], ["O", 0.4198, 0.1236, 0.7093], ["O", 0.6592, 0.3632, 0.5976], ["O", 0.1016, 0.4634, 0.4562], ["Si", 0.9482, 0.7049, 0.832], ["Si", 0.7443, 0.6604, 0.5281], ["O", 0.3914, 0.3775, 0.5703], ["Si", 0.3533, 0.504, 0.9034], ["Hf", 0.3659, 0.4554, 0.6887], ["O", 0.2132, 0.7843, 0.4708], ["O", 0.6397, 0.7437, 0.5432], ["O", 0.0217, 0.0045, 0.8808], ["O", 0.6664, 0.4366, 0.9484], ["O", 0.0036, 0.3746, 0.8376], ["Si", 0.2356, 0.7215, 0.9162], ["Hf", 0.9563, 0.3905, 0.7272], ["Si", 0.8621, 0.8587, 0.7037], ["O", 0.75, 0.6592, 0.9116], ["O", 0.4995, 0.3998, 0.8116], ["O", 0.8757, 0.9615, 0.5695], ["O", 0.9706, 0.8576, 0.9388], ["Si", 0.9464, 0.4255, 0.6331], ["Si", 0.1163, 0.5032, 0.926], ["Si", 0.0586, 0.2872, 0.5625], ["Si", 0.5052, 0.5128, 0.8372], ["Si", 0.0986, 0.4711, 0.503], ["Si", 0.1495, 0.8783, 0.4989], ["Si", 0.7149, 0.4925, 0.5946], ["Si", 0.3073, 0.1709, 0.6844], ["O", 0.2299, 0.4412, 0.9067], ["O", 0.0081, 0.4265, 0.9113], ["Si", 0.1269, 0.0873, 0.8953], ["O", 0.88, 0.3776, 0.4405], ["O", 0.4567, 0.4225, 0.9202], ["O", 0.1565, 0.7915, 0.7167], ["Hf", 0.829, 0.6425, 0.7576], ["O", 0.7303, 0.5359, 0.5499], ["Hf", 0.294, 0.9202, 0.84], ["O", 0.8842, 0.8834, 0.0185], ["O", 0.5121, 0.1917, 0.7834], ["O", 0.6186, 0.0637, 0.8534], ["O", 0.5088, 0.8691, 0.7241], ["O", 0.3116, 0.1331, 0.6384], ["O", 0.3914, 0.1075, 0.552], ["O", 0.1355, 0.1432, 0.4364], ["O", 0.8694, 0.1226, 0.7056], ["Si", 0.539, 0.6054, 0.6513], ["O", 0.4015, 0.4558, 0.4218], ["Si", 0.8568, 0.063, 0.664], ["Si", 0.7274, 0.9695, 0.939], ["O", 0.3725, 0.9999, 0.9573], ["Hf", 0.7384, 0.1888, 0.8522], ["Si", 0.0436, 0.4846, 0.8126], ["O", 0.4655, 0.8943, 0.5378], ["O", 0.686, 0.9529, 0.5179], ["Si", 0.5961, 0.4014, 0.9097], ["O", 0.8177, 0.6487, 0.8239], ["O", 0.4479, 0.9317, 0.8858], ["O", 0.8713, 0.6751, 0.9815], ["Si", 0.2195, 0.3856, 0.7606], ["O", 0.5641, 0.8112, 0.4739], ["O", 0.0758, 0.8067, 0.5305], ["O", 0.6315, 0.5805, 0.6178], ["Si", 0.9348, 0.9085, 0.8966], ["Si", 0.5798, 0.3114, 0.7872], ["O", 0.5594, 0.6269, 0.8188], ["O", 0.2592, 0.7939, 0.8772], ["O", 0.9182, 0.9225, 0.7424], ["Si", 0.123, 0.6035, 0.6175], ["O", 0.9665, 0.7465, 0.7865], ["O", 0.4663, 0.3393, 0.6437], ["O", 0.1784, 0.8504, 0.8057], ["Si", 0.7489, 0.7024, 0.956], ["O", 0.2822, 0.3086, 0.6818], ["O", 0.4897, 0.8055, 0.9511], ["O", 0.2002, 0.1147, 0.71], ["O", 0.3007, 0.0378, 0.777], ["O", 0.0803, 0.0485, 0.7694], ["O", 0.7825, 0.1396, 0.5612], ["O", 0.8652, 0.7188, 0.5411], ["O", 0.8579, 0.3637, 0.9869], ["Si", 0.2651, 0.428, 0.5648], ["Si", 0.6444, 0.8646, 0.7418], ["O", 0.0471, 0.5169, 0.6444], ["Si", 0.5856, 0.8506, 0.5188], ["O", 0.0197, 0.1538, 0.5587], ["O", 0.6388, 0.9824, 0.766], ["O", 0.7409, 0.6534, 0.4807], ["Si", 0.2003, 0.1188, 0.7578], ["O", 0.7799, 0.4929, 0.7243], ["Hf", 0.4717, 0.0481, 0.7598], ["O", 0.7241, 0.8782, 0.7031], ["O", 0.9214, 0.1197, 0.6264], ["O", 0.9535, 0.5111, 0.7751], ["O", 0.5586, 0.6093, 0.4314], ["O", 0.6463, 0.972, 0.5904], ["O", 0.1736, 0.464, 0.7976], ["O", 0.7312, 0.8398, 0.956], ["Si", 0.9089, 0.0971, 0.5799], ["O", 0.0378, 0.6622, 0.5866], ["O", 0.1195, 0.6401, 0.9136], ["O", 0.6327, 0.8335, 0.8571], ["O", 0.1526, 0.0557, 0.9412], ["O", 0.5605, 0.1686, 0.6188], ["O", 0.2114, 0.2489, 0.7737], ["O", 0.0924, 0.2215, 0.89], ["O", 0.8339, 0.4961, 0.6188], ["Si", 0.5969, 0.3044, 0.6352], ["O", 0.719, 0.0675, 0.6554], ["O", 0.8073, 0.9706, 0.8997], ["O", 0.3466, 0.4213, 0.7465], ["O", 0.343, 0.8168, 0.6761], ["O", 0.6264, 0.2819, 0.8905], ["Hf", 0.68, 0.674, 0.8583], ["O", 0.7005, 0.2979, 0.8096], ["O", 0.5933, 0.0045, 0.9344], ["O", 0.6058, 0.5042, 0.8742], ["O", 0.1752, 0.7049, 0.6438], ["O", 0.6374, 0.3609, 0.4561], ["O", 0.934, 0.804, 0.8641], ["Si", 0.6088, 0.0358, 0.6301], ["Si", 0.743, 0.0024, 0.5575], ["Si", 0.9913, 0.3166, 0.881], ["O", 0.2337, 0.0549, 0.8669], ["O", 0.3406, 0.6282, 0.9253], ["O", 0.3104, 0.3549, 0.9813], ["Si", 0.3817, 0.9982, 0.5219], ["O", 0.692, 0.7456, 0.7614], ["O", 0.1965, 0.3, 0.5742], ["Si", 0.2401, 0.7233, 0.6855], ["Hf", 0.9085, 0.1003, 0.763], ["O", 0.8359, 0.0982, 0.8135], ["O", 0.6777, 0.3326, 0.6733], ["O", 0.6447, 0.6538, 0.9836], ["O", 0.6014, 0.3644, 0.7439], ["Si", 0.473, 0.9335, 0.9334], ["O", 0.2248, 0.8097, 0.953], ["O", 0.1227, 0.5057, 0.9733], ["O", 0.8689, 0.255, 0.884], ["O", 0.4593, 0.9372, 0.8145], ["O", 0.8889, 0.7226, 0.711], ["O", 0.4301, 0.0256, 0.4777], ["Si", 0.6618, 0.4284, 0.7082], ["O", 0.0283, 0.5857, 0.5148], ["O", 0.5657, 0.5223, 0.692], ["O", 0.036, 0.6006, 0.84], ["O", 0.0392, 0.3558, 0.522], ["O", 0.5562, 0.7383, 0.664], ["O", 0.9835, 0.3471, 0.5961], ["O", 0.5127, 0.9587, 0.6518], ["O", 0.3824, 0.5304, 0.8579], ["O", 0.9233, 0.3531, 0.6719], ["O", 0.2291, 0.4712, 0.5213], ["Si", 0.0019, 0.6954, 0.5428], ["Hf", 0.0814, 0.8615, 0.761], ["Si", 0.5518, 0.9459, 0.8512], ["O", 0.4113, 0.5675, 0.6432], ["O", 0.121, 0.408, 0.7273], ["Si", 0.4772, 0.8456, 0.6772], ["O", 0.2772, 0.6002, 0.7025], ["O", 0.2476, 0.9569, 0.5202], ["O", 0.2187, 0.5229, 0.5956], ["Hf", 0.3837, 0.2192, 0.5956], ["O", 0.948, 0.2635, 0.7612], ["O", 0.0569, 0.9555, 0.4746], ["O", 0.7789, 0.0548, 0.9714]]}, "definitions": "The barrier for holes is the channel's valence edge less the insulator's, and that for electrons is the insulator's conduction edge less the channel's. By our own rule, the glass's valence edge passes over one filled level for every 20 anions, which in oxides usually puts it 0.2 to 0.7 eV under the highest, and with nitrogen can put it further. Its conduction edge passes over up to as many empty levels that are spread over fewer than ten atoms.", "notes_on_the_results": {"caveats": ["The channel has next to no gap in this calculation, and any that the real one has would lower the barrier for electrons."]}, "run_times": ["r²SCAN and HSE06 on the channel's crystal in our DFT code (8 atoms): 55 s on 16 vCPUs (Intel Xeon).", "melt, quench and vibrations of the glass with PET-MAD, 6 runs (105 atoms): 878 to 936 s each on 4 vCPUs (Intel Xeon).", "r²SCAN relaxation of the glass in our DFT code, 6 runs (105 atoms): 92 to 231 s each on 16 vCPUs (AMD EPYC, Intel Xeon).", "levels of the glass in our DFT code, once with HSE06 and twice with dielectric-dependent PBE0, 6 runs (105 atoms): 227 to 608 s each on 16 vCPUs (AMD EPYC, Intel Xeon).", "melt and quench of the insulator on the channel with PET-MAD, 10 runs (254 atoms): 871 to 1,329 s each on 16 vCPUs (AMD EPYC, Intel Xeon).", "r²SCAN relaxation of the stack in our DFT code, 10 runs (254 atoms): 253 to 1,025 s each on 16 vCPUs (AMD EPYC, Intel Xeon)."]}